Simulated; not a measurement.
{"formula": "Ti4Ir3Zn", "space_group": "Fmmm", "property": "electric field gradients and quadrupole couplings", "method": {"name": "r²SCAN", "program": "dft", "known_error": "These runs use's own PAW data, which differ from the ground state's."}, "notes": ["The gradients are for atoms at rest. Vzz is the tensor's principal value of largest size. A coupling is the size of eQVzz/h, for the isotope's tabulated quadrupole moment Q (Stone, IAEA, INDC(NDS)-0833, 2021). A site's number counts its element's sites in the structure's order.", "Spin–orbit coupling is left out, which can move the gradients at and beside Ir. In our tests it moved some heavy elements' by next to nothing, and Bi's in Bi₂Se₃ by over half."], "caution": "Some of these results are doubtful; see the notes after them.", "structure": {"cell": {"a": 5.899, "b": 6.953, "c": 11.623}, "sites": [["Ti", "16j", 0.25, 0.25, 0.1262], ["Ir", "4a", 0, 0, 0], ["Ir", "8i", 0, 0, 0.2549], ["Zn", "4b", 0, 0, 0.5]], "relaxed_in": "r²SCAN", "starting_structure": "a calculated one from the Alexandria database"}, "values": {"sites": {"Ti": {"Vzz_1e21_V_per_m2": 1.15, "asymmetry": 0.31, "isotope": "49Ti", "quadrupole_coupling_size_MHz": 6.88, "highest_NQR_line_MHz": 1.46}, "Ir1": {"Vzz_1e21_V_per_m2": 4.55, "asymmetry": 0.96, "Vzz_axis": "along c (towards a neighbouring Ir)", "isotope": "191Ir", "quadrupole_coupling_size_MHz": 89.7, "highest_NQR_line_MHz": 51.3}, "Ir2": {"Vzz_1e21_V_per_m2": 4.56, "asymmetry": 0.72, "Vzz_axis": "along b", "isotope": "191Ir", "quadrupole_coupling_size_MHz": 90.0, "highest_NQR_line_MHz": 48.8}, "Zn": {"Vzz_1e21_V_per_m2": -2.16, "asymmetry": 0.67, "isotope": "67Zn", "quadrupole_coupling_size_MHz": 6.36, "highest_NQR_line_MHz": 1.78}}}, "ground_state": {"method": "r²SCAN", "program": "dft", "energy_above_hull_meV_per_atom": 37, "magnetic_order": "none"}, "notes_on_the_results": {"notes": ["By Löwdin's projections in the DFT code, Ir1's d orbitals hold 8.00 electrons, and dxy + dx²−y² − (dxz + dyz)/2 − dz² is +0.07, with z along the axis of Vzz; Ir2's d orbitals hold 8.03 electrons, and dxy + dx²−y² − (dxz + dyz)/2 − dz² is −0.08, with z along the axis of Vzz. These counts move charge from anions to cations, so they compare only between sites with like neighbours, and to about 0.03 electron. A positive imbalance makes Vzz more positive, but uneven p orbitals, which aren't counted, often outweigh it.", "The gradient at Ir1 and Ir2 is less sure than the known error says.", "At Ti and Zn, a coarser mesh of k-points may change the gradient by up to a quarter, or by 0.04 × 10²¹ V/m² where it is small.", "Where the asymmetry is near 1, Vzz's sign and axis say little."]}, "run_times": {"this_property": ["r²SCAN single point with electric field gradients (8 atoms, 3,456 k-points): 2.4 min on 4 vCPUs (Intel Xeon).", "r²SCAN single point with electric field gradients on a coarser k-mesh as a check (8 atoms, 1,536 k-points): 46 s on 4 vCPUs (Intel Xeon).", "r²SCAN single point (8 atoms, 720 k-points): 26 s on 4 vCPUs (AMD EPYC).", "Together these used 14 vCPU-minutes."]}}